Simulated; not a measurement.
{"formula": "CsVO(SO4)2", "space_group": "P2_1/c", "property": "Bader charges", "method": {"name": "r²SCAN, with Bader's analysis of the density", "program": "our DFT code", "known_error": "In our tests on over 100 crystals, our DFT code's and VASP's mean charges of an element differed by 0.01 e in the median, and by about 0.3 e at most, in perchlorates, where our DFT code's match a calculation with all the electrons."}, "notes": ["Sites are numbered by element in the order of the structure's list, and are given only where an element's atoms differ by 0.05 e or more.", "A Bader charge is not an oxidation state: in a salt it's usually smaller, and in an alloy it also counts how the atoms share the space.", "Our own script averages the atoms' charges, and gives any maximum of the density on a bond between two like atoms of a non-metal or metalloid to those atoms.", "The remaining notes are on the crystal's structure and ground state.", "In our tests on thirteen oxides of pentavalent V, the gap in r²SCAN was from 13% narrower than the measured one to 30% wider, and more often wider."], "structure": {"cell": {"a": 9.919, "b": 8.922, "c": 10.234, "beta": 115.14}, "sites": [["Cs", "4e", 0.0364, 0.1809, 0.1909], ["V", "4e", 0.491, 0.1576, 0.7903], ["S", "4e", 0.2568, 0.5949, 0.1049], ["S", "4e", 0.3169, 0.1219, 0.0223], ["O", "4e", 0.1578, 0.0978, 0.9517], ["O", "4e", 0.1636, 0.6937, 0.1423], ["O", "4e", 0.1844, 0.5184, 0.9688], ["O", "4e", 0.3271, 0.0185, 0.727], ["O", "4e", 0.3521, 0.1933, 0.1675], ["O", "4e", 0.3754, 0.2132, 0.9406], ["O", "4e", 0.3889, 0.6821, 0.1029], ["O", "4e", 0.3948, 0.5278, 0.5524], ["O", "4e", 0.437, 0.6139, 0.8122]], "relaxed_in": "r²SCAN", "starting_structure": "a calculated one from the Materials Cloud three-dimensional crystals database, as copied in the data set Massive Atomic Diversity"}, "values": {"mean_charges_e": {"Cs": 0.94, "V": 2.34, "S": 4.07, "O": -1.27}, "charges_of_unlike_sites_e": {"O1": -1.41, "O2": -1.4, "O3": -1.39, "O4": -1.31, "O5": -1.34, "O6": -1.39, "O7": -1.28, "O8": -1.32, "O9": -0.59}, "mean_basin_volumes_Å3": {"Cs": 37.3, "V": 6.6, "S": 3.6, "O": 16.3}}, "ground_state": {"method": "r²SCAN", "program": "our DFT code", "energy_above_hull_meV_per_atom": 0, "magnetic_order": "none"}, "notes_on_the_results": {"notes": ["The basins leave out 3% of the cell, where the density is under 0.001 electrons per bohr³."]}, "run_times": {"this_property": ["Our DFT code, r²SCAN single point with Bader charges (52 atoms, 60 k-points): 52 s on 16 vCPUs (AMD EPYC)."]}}